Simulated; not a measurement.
{"material": "amorphous Hf₅₀La₅₀ oxide", "family": "amorphous high-κ oxides", "design": {"base": "Hf", "second": "La", "second_percent": 50, "third": null, "third_percent": 0, "fourth": null, "fourth_percent": 0, "nitrogen": 0}, "nominal_atomic_percent": {"Hf": 18.18, "La": 18.18, "O": 63.64}, "method": "One cell of this glass, which learned potentials quenched from the melt and DFT then relaxed. One cell's values scatter about the glass's. Springs kept the hot anions from pairing. So fast a quench leaves more disorder than a real glass has, and the composition may really crystallise or unmix. VASP then calculated the cells in r²SCAN+rVV10 at one k-point, without spin. A learned potential proposes how the ions follow a strain or a field, and directions in which it slides are pinned. That can leave one cell's modulus a fifth too high. The moduli are Voigt's averages, an upper bound. Neighbours are counted within 1.32 times the cation's usual distance to its three nearest anions, and their means are over the cations. The mean bond length averages each kind of bond's median. The formation energy is from the elements' crystals and molecules, with no correction. The electrons' responses are plain r²SCAN's. The spectrum is of independent electrons on a finer mesh, with the empty bands raised by HSE06's shift. Tauc's line is fitted where α is 30,000 to 200,000 per cm, and no gap is given where it ends well below the cells' lowest transitions. The index is at 633 nm, from ε∞ in a finite field, with that spectrum's dispersion.", "check_against_measurements": {"summary": "Against measurements on dense films and bulk glasses of oxides and oxynitrides, this method's mean error, and its root-mean-square error in a change, were: density 1% low and 5% (45 cases); Young's modulus 18% low and 21% (29 cases); index 1% high and 3% (34 cases); dielectric constant κ 3% low and 37% (76 cases); Tauc gap 13% low and 23% (31 cases, and 1 with no value). Over amorphous materials of all sorts, they were 1% high and 2% for 50 bond lengths, and 1% high and 13% for 53 coordination numbers. No formation energy or thermal conductivity was compared.", "properties": {"density": {"bar": "met", "least_change_taken_as_resolved": "12%"}, "Young's modulus": {"bar": "missed, with an error in a change of 21% (23% among films), against a bar of 11% and 64% for predicting no change", "least_change_taken_as_resolved": "26%"}, "refractive index": {"bar": "missed, with an error in a change of 4.1% among films, against a bar of 3.5% and 19% for predicting no change", "least_change_taken_as_resolved": "7%"}, "dielectric constant κ": {"bar": "missed, with an error in a change of 37% (45% among films), against a bar of 15% and 90% for predicting no change", "least_change_taken_as_resolved": "57%"}, "Tauc gap": {"bar": "missed, with an error in a change of 23%, against a bar of 9% and 39% for predicting no change", "least_change_taken_as_resolved": "26%"}, "mean bond length": {"bar": "missed, with an error in a change of 2.7% among films, against a bar of 2% and 22% for predicting no change", "least_change_taken_as_resolved": "4%"}, "mean coordination number": {"bar": "missed, with an error in a change of 13% (15% among films), against a bar of 10% and 69% for predicting no change", "least_change_taken_as_resolved": "17%"}}}, "known_limit": "In the comparison with measurements, five of nine films with much La or Zr had a calculated κ of 1.6 to 1.8 times the measured one, though two of LaLuO₃ had a third too little. So a rise in κ that comes from adding either may not be real.", "atoms_in_the_cell": {"Hf": 18, "La": 18, "O": 63}, "density_g_per_cm3": 7.664, "youngs_modulus_gpa": 106.414, "mean_coordination": 6.528, "mean_bond_length_angstrom": 2.306, "formation_energy_ev_per_atom": -3.773, "bulk_modulus_gpa": 99.892, "shear_modulus_gpa": 40.233, "failures": [], "structure_from_the_learned_potential": {"cubic_cell_side_angstrom": 11.345, "positions_angstrom": {"Hf": [[4.156, 0.692, 1.814], [5.694, 2.627, 10.463], [4.296, 8.725, 11.201], [8.061, 4.672, 9.278], [1.831, 2.579, 10.6], [9.879, 4.209, 6.158], [6.276, 5.042, 6.781], [1.019, 1.818, 2.368], [9.471, 1.776, 3.65], [1.047, 2.558, 6.95], [3.644, 4.101, 1.855], [0.817, 5.041, 3.738], [1.128, 6.669, 0.664], [10.419, 9.997, 1.77], [5.617, 10.37, 5.06], [0.206, 5.135, 9.228], [9.346, 10.163, 4.781], [10.085, 10.494, 8.205]], "La": [[0.34, 7.307, 6.499], [7.576, 7.946, 6.744], [9.704, 4.34, 1.005], [7.109, 10.173, 1.734], [9.038, 6.994, 3.537], [3.682, 5.123, 9.068], [6.797, 3.831, 3.436], [7.448, 1.777, 6.863], [6.207, 6.27, 0.657], [3.718, 0.961, 8.181], [9.344, 8.092, 10.591], [3.848, 7.158, 3.631], [1.312, 10.147, 10.583], [3.783, 8.358, 7.485], [9.522, 1.442, 10.645], [6.612, 10.438, 9.268], [3.759, 2.386, 4.976], [1.464, 10.548, 4.863]], "O": [[5.884, 1.313, 8.875], [10.457, 5.691, 4.816], [1.654, 6.241, 8.271], [11.343, 8.533, 0.734], [5.887, 9.599, 7.046], [4.924, 7.984, 1.719], [7.954, 5.421, 2.206], [10.937, 6.274, 10.748], [10.9, 9.371, 3.661], [4.773, 2.634, 2.776], [5.156, 0.72, 6.005], [0.693, 3.966, 5.628], [8.703, 3.263, 4.783], [9.512, 8.263, 5.643], [1.778, 6.556, 4.662], [8.149, 3.953, 7.304], [7.233, 5.971, 5.243], [0.483, 11.344, 1.314], [5.861, 3.426, 5.644], [2.803, 2.243, 1.057], [5.415, 11.148, 3.161], [10.383, 2.432, 6.919], [6.417, 9.07, 11.101], [1.035, 3.296, 8.842], [8.487, 9.175, 8.565], [3.557, 10.422, 0.829], [4.663, 6.218, 6.915], [8.514, 0.486, 8.606], [7.355, 6.262, 8.159], [8.731, 8.488, 1.777], [4.103, 9.8, 9.38], [4.082, 9.159, 4.974], [8.187, 6.004, 10.789], [2.413, 5.835, 2.095], [11.107, 5.978, 2.179], [2.635, 0.744, 3.284], [7.618, 3.162, 10.657], [11.062, 0.322, 9.446], [5.654, 1.049, 0.406], [3.735, 2.847, 9.783], [1.794, 4.845, 10.886], [9.913, 3.931, 9.855], [11.308, 0.904, 3.884], [3.096, 3.11, 7.073], [4.959, 4.24, 0.3], [10.934, 3.265, 2.964], [2.2, 0.795, 9.87], [9.049, 11.115, 2.884], [1.98, 0.902, 6.314], [4.963, 5.295, 2.855], [1.845, 9.047, 6.656], [8.417, 0.615, 5.158], [7.36, 9.404, 4.495], [8.494, 2.444, 2.063], [10.327, 5.599, 7.674], [11.087, 8.983, 9.086], [4.714, 6.946, 10.215], [5.987, 4.155, 8.81], [10.631, 10.602, 6.291], [0.184, 2.497, 0.478], [2.181, 3.497, 3.299], [9.121, 10.568, 0.152], [2.393, 7.975, 11.2]]}}, "structure_relaxed_by_dft": {"cubic_cell_side_angstrom": 11.335, "positions_angstrom": {"Hf": [[4.155, 0.699, 1.809], [5.701, 2.623, 10.448], [4.296, 8.724, 11.196], [8.071, 4.658, 9.279], [1.834, 2.58, 10.593], [9.874, 4.194, 6.157], [6.288, 5.029, 6.782], [1.019, 1.814, 2.366], [9.458, 1.77, 3.647], [1.048, 2.556, 6.952], [3.634, 4.104, 1.858], [0.799, 5.029, 3.73], [1.109, 6.667, 0.67], [10.419, 9.994, 1.761], [5.611, 10.363, 5.042], [0.22, 5.137, 9.229], [9.349, 10.145, 4.772], [10.084, 10.479, 8.187]], "La": [[0.326, 7.295, 6.5], [7.538, 7.94, 6.742], [9.68, 4.343, 1.006], [7.101, 10.165, 1.732], [9.015, 6.99, 3.545], [3.681, 5.108, 9.049], [6.789, 3.83, 3.436], [7.432, 1.773, 6.843], [6.195, 6.263, 0.663], [3.711, 0.949, 8.177], [9.317, 8.095, 10.584], [3.817, 7.165, 3.635], [1.327, 10.115, 10.565], [3.77, 8.344, 7.503], [9.546, 1.438, 10.607], [6.613, 10.439, 9.261], [3.743, 2.394, 4.97], [1.478, 10.528, 4.866]], "O": [[5.892, 1.32, 8.856], [10.446, 5.677, 4.816], [1.659, 6.252, 8.264], [0.011, 8.526, 0.738], [5.869, 9.614, 7.036], [4.94, 7.997, 1.723], [7.931, 5.425, 2.21], [10.924, 6.286, 10.731], [10.902, 9.352, 3.65], [4.769, 2.629, 2.771], [5.153, 0.729, 5.973], [0.692, 3.955, 5.619], [8.682, 3.235, 4.803], [9.494, 8.254, 5.654], [1.771, 6.546, 4.662], [8.142, 3.941, 7.303], [7.249, 5.965, 5.251], [0.486, 0.006, 1.289], [5.84, 3.435, 5.636], [2.8, 2.241, 1.061], [5.415, 11.133, 3.141], [10.374, 2.417, 6.925], [6.422, 9.059, 11.086], [1.041, 3.301, 8.836], [8.476, 9.171, 8.548], [3.551, 10.429, 0.807], [4.692, 6.23, 6.932], [8.52, 0.486, 8.581], [7.389, 6.251, 8.149], [8.737, 8.48, 1.764], [4.064, 9.8, 9.38], [4.047, 9.18, 4.944], [8.178, 5.989, 10.792], [2.385, 5.816, 2.097], [11.076, 5.969, 2.177], [2.639, 0.737, 3.28], [7.634, 3.136, 10.641], [11.075, 0.326, 9.4], [5.662, 1.04, 0.397], [3.74, 2.831, 9.786], [1.783, 4.843, 10.876], [9.922, 3.936, 9.855], [11.294, 0.882, 3.869], [3.087, 3.116, 7.088], [4.955, 4.234, 0.3], [10.914, 3.259, 2.98], [2.186, 0.799, 9.851], [9.045, 11.106, 2.873], [1.991, 0.903, 6.309], [4.937, 5.3, 2.863], [1.835, 9.047, 6.674], [8.407, 0.595, 5.156], [7.351, 9.388, 4.485], [8.46, 2.457, 2.085], [10.324, 5.576, 7.672], [11.074, 8.965, 9.078], [4.697, 6.958, 10.182], [5.992, 4.157, 8.813], [10.638, 10.588, 6.275], [0.182, 2.504, 0.485], [2.171, 3.488, 3.292], [9.126, 10.561, 0.133], [2.403, 7.966, 11.229]]}}, "run_times": ["melt and quench on the learned potential PET-MAD-S 1.6, 6 runs (99 atoms): 11,687 to 22,250 s each on 4 vCPUs (AMD EPYC).", "r²SCAN+rVV10 relaxation in VASP, 6 runs (99 atoms): 528 to 6,086 s each on 16 vCPUs (AMD EPYC, Intel Xeon).", "r²SCAN response to a field in VASP, 4 runs (99 atoms): 1,940 to 4,527 s each on 16 vCPUs (AMD EPYC, Intel Xeon).", "r²SCAN+rVV10 force constants in VASP, 4 runs (99 atoms): 1,030 to 1,768 s each on 16 vCPUs (AMD EPYC, Intel Xeon).", "r²SCAN+rVV10 elastic constants in VASP, 6 runs (99 atoms): 1,671 to 4,473 s each on 16 vCPUs (AMD EPYC, Intel Xeon).", "HSE06 levels in VASP, 4 runs (99 atoms): 299 to 805 s each on 16 vCPUs (AMD EPYC, Intel Xeon).", "r²SCAN optical spectrum in VASP, 4 runs (99 atoms): 818 to 1,587 s each on 16 vCPUs (AMD EPYC, Intel Xeon)."]}